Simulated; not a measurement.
{"formula": "Ca2MnO4", "space_group": "I4_1/acd", "property": "band gap and magnetic moments under pressure", "method": {"name": "r²SCAN+U (U = 1.7 eV on Mn), from cells of slightly less and more volume with the shape and atoms relaxed, at 0 K", "program": "dft", "known_error": "In our tests of r²SCAN on nine mostly stiff crystals without moments, the gap's dE/d ln V was on average 1.0 eV from the measured one and its dE/dP 7 meV per GPa, though a soft crystal's error per GPa can be many times that, and those tests say nothing of a magnet's slopes."}, "notes": ["The remaining notes are on the crystal's structure and ground state.", "In our tests on oxides, the gap in r²SCAN with a U missed measured ones by 0.5 eV on average, and was about as often too wide as too narrow.", "r²SCAN+U can choose the wrong magnetic order, or give one to a crystal that really has none."], "values": {"gap_slope_with_pressure_meV_per_GPa": 31.7, "gap_slope_with_log_volume_eV": -4.96, "least_direct_gap_slope_with_log_volume_eV": -4.97, "log_moment_slope_with_log_volume": 0.44, "hydrostatic_bulk_modulus_GPa": 156}, "structure": {"origin_choice": 2, "cell": {"a": 5.169, "c": 24.134}, "sites": [["Ca", "16d", 0, 0.25, 0.0507], ["Mn", "8a", 0, 0.25, 0.375], ["O", "16d", 0, 0.25, 0.2945], ["O", "16f", 0.2053, 0.4553, 0.125]], "relaxed_in": "r²SCAN+U (U = 1.7 eV on Mn)", "starting_structure": "a calculated one from the Materials Project"}, "ground_state": {"method": "r²SCAN+U", "program": "dft", "energy_above_hull_meV_per_atom": 0, "band_gap_eV": 1.62, "magnetic_order": "antiferromagnetic"}, "notes_on_the_results": {"notes": ["With 2% less and more volume (steps of 0.02 in ln V), and the shape and atoms relaxed, in the same magnetic order, the pressure changes by +3.27 and −2.98 GPa, which is a bulk modulus of 156 GPa. Each 1% of volume changes a by 0.36% and c by 0.28%.", "The r²SCAN+U gap changes by +99 meV when squeezed and by −99 meV when stretched, so dE/d ln V is −4.96 eV and dE/dP is 31.7 meV per GPa.", "The gap stays direct, so the least direct gap has nearly the same slope.", "The integral of the spin density's size, which is 0.45 μB per atom, changes by −0.87% when squeezed and by +0.89% when stretched, so d ln m/d ln V is 0.44."]}, "run_times": {"this_property": ["r²SCAN+U relaxation in a fixed cell, 5 runs (28 atoms, 147 k-points, spin-polarised): from 20 s (1 step) to 47 s (4 steps) on 16 vCPUs (AMD EPYC), summing to 2.8 min.", "r²SCAN+U single point with band energies, 3 runs (28 atoms, 147 k-points, bands at 25 k-points, spin-polarised): 19 to 27 s each on 16 vCPUs (AMD EPYC), summing to 72 s.", "Together these used 63 vCPU-minutes."]}}